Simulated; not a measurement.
{"formula": "Mg3Rh4As", "space_group": "I4/mmm", "property": "optical response and colour of a metal", "method": {"name": "r²SCAN", "program": "dft", "known_error": "In our tests on 21 metals, its reflectance near 633 nm missed the measured one by 4 percentage points in the median, but by 19 to 28 in copper, TiN and AuAl₂, and in an earlier test by 38 in VN."}, "notes": ["The spectrum is that of independent particles, without local fields or spin–orbit coupling. The free electrons' damping isn't calculated, but taken as 0.1 eV. The transitions between bands are smeared by 0.1 eV, and their lifetimes, which would smooth peaks and dips, are left out.", "A reflectance is a flat surface's at normal incidence, and the colour is that of its mirror reflection in daylight. They and ε are means over polarisations. The film is free-standing and has that mean ε, and the sunlight is AM1.5G. The sphere is far smaller than the wavelength, and a value for a range is a mean over photon energy.", "The lowest plasmon is taken as the first energy at which ε₁ rises through zero with an ε₂ under 2, or under 5 if that zero is sharp. The strongest peak of energy loss can lie far higher. Over 8 eV ε₁ often grazes zero, so the plasmon can be many eV wide, and another zero could have counted. Its energy hasn't been tested against measurement."], "structure": {"cell": {"a": 4.309, "c": 12.298}, "sites": [["Mg", "2a", 0, 0, 0], ["Mg", "4e", 0, 0, 0.2474], ["Rh", "8g", 0, 0.5, 0.1184], ["As", "2b", 0, 0, 0.5]], "relaxed_in": "r²SCAN", "starting_structure": "a calculated one from the Alexandria database"}, "values": {"unscreened_plasma_energy_of_free_electrons_eV": 4.17, "least_unscreened_plasma_energy_over_polarisations_eV": 3.92, "polarisation_of_plasmon_and_onset": "none, as they are those of the mean ε", "lowest_plasmon_eV": 18.35, "interband_onset_eV": null, "reflectance_percent": {"450 nm": 53, "550 nm": 55, "633 nm": 56, "650 nm": 56}, "permittivity_at_633_nm": {"ε1": 0.32, "ε2": 24}, "interband_ε2": {"0.5 eV": 24, "0.75 eV": 24, "1 eV": 27, "1.25 eV": 23, "1.5 eV": 23, "2 eV": 23, "3 eV": 12, "5 eV": 7.4}, "colour_CIELAB": {"L*": 79, "a*": 0, "b*": 2, "C*": 2}, "sunlight_absorbed_by_an_opaque_piece_percent": 44, "daylight_through_a_10_nm_film_percent": 22, "width_of_hyperbolic_range_eV": 0.0, "absorption_of_a_small_sphere_in_water_um2_per_um3": {"400 to 700 nm": 16, "700 to 1350 nm": 5.1}, "mean_interband_ε2_from_800_to_2500_nm": 24}, "ground_state": {"method": "r²SCAN", "program": "dft", "energy_above_hull_meV_per_atom": 3, "magnetic_order": "none"}, "notes_on_the_results": {"notes": ["The free electrons' plasma energy is 4.17 eV (4.3 across c and 3.9 along c). The mean ε₁ first rises through zero at 0.78 eV, but with an ε₂ of 28 that is too damped to count as a plasmon. The lowest zero that is sharp, or has little loss, is the plasmon at 18.35 eV.", "Up to 8 eV, the mean ε₂ of the transitions between bands has local peaks of 26 at 1.0 eV, 26 at 1.8 eV and 8.3 at 5.5 eV. It is already over 1 at 0.3 eV, the lowest energy that is looked at, so no onset is given. A clear window, in which it stays under 1 just above the plasmon, is looked for only where the plasmon lies under 5 eV.", "At 633 nm, by axis, ε is −0.70 + 27i across c and 2.4 + 19i along c. Depending on the polarisation, it reflects 59% across c and 51% along c, a contrast of 8 points.", "Between 0.5 and 5 eV, a small sphere of it in water absorbs with its most prominent peak at 4.04 eV, where its cross-section for each volume is 55 μm² per μm³ and ε is −0.49 + 6.1i. The sphere's plasmon needs ε₁ near −3.5 and a small ε₂.", "From 1.93 eV to 2.47 eV, ε₁ is negative for one polarisation and positive for another, and that is the widest of several such stretches. But to count as hyperbolic it has to be larger in size than ε₂ in both, and no such range is 0.05 eV wide. Within that stretch it comes nearest at 2.24 eV, where ε is −4.5 + 20i across c and 3.1 + 18i along c."]}, "run_times": {"this_property": ["r²SCAN single point with independent-particle optics (8 atoms, 512 k-points, 56 empty bands): 7.6 min on 4 vCPUs (AMD EPYC)."]}}